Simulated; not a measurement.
{"formula": "YbHg", "space_group": "Pm-3m", "property": "optical response and colour of a metal", "method": {"name": "r²SCAN", "program": "dft", "known_error": "In our tests on 21 metals, its reflectance near 633 nm missed the measured one by 4 percentage points in the median, but by 19 to 28 in copper, TiN and AuAl₂, and in an earlier test by 38 in VN."}, "notes": ["The spectrum is that of independent particles, without local fields or spin–orbit coupling. The free electrons' damping isn't calculated, but taken as 0.1 eV. The transitions between bands are smeared by 0.1 eV, and their lifetimes, which would smooth peaks and dips, are left out.", "A reflectance is a flat surface's at normal incidence, and the colour is that of its mirror reflection in daylight. They and ε are means over polarisations. The film is free-standing and has that mean ε, and the sunlight is AM1.5G. The sphere is far smaller than the wavelength, and a value for a range is a mean over photon energy. The dip is the lowest clear local minimum from 390 to 750 nm, and its place is only rough.", "Correlation, which makes the electrons of a narrow f band heavier, is left out, so the real plasma energies are probably lower. r²SCAN misplaces the f levels of Yb, so the transitions from or to them are unreliable.", "The lowest plasmon is taken as the first energy at which ε₁ rises through zero with an ε₂ under 2, or under 5 if that zero is sharp. The strongest peak of energy loss can lie far higher. Over 8 eV ε₁ often grazes zero, so the plasmon can be many eV wide, and another zero could have counted. Its energy hasn't been tested against measurement.", "The remaining notes are on the crystal's structure and ground state.", "r²SCAN binds trivalent Yb too weakly, by about 0.6 eV for each Yb atom beyond its usual error, and divalent YbCl₂ by 0.4, in our tests against measurement. It also puts Yb's filled 4f levels too high, which narrows the gap of a compound of divalent Yb or closes it."], "caution": "The crystal's structure or ground state is in some doubt; see the notes after the results.", "structure": {"cell": {"a": 3.7}, "sites": [["Yb", "1a", 0, 0, 0], ["Hg", "1b", 0.5, 0.5, 0.5]], "relaxed_in": "r²SCAN", "starting_structure": "a measured one from the Crystallography Open Database"}, "values": {"unscreened_plasma_energy_of_free_electrons_eV": 4.68, "lowest_plasmon_eV": 9.59, "interband_onset_eV": null, "reflectance_percent": {"450 nm": 58, "550 nm": 54, "633 nm": 61, "650 nm": 62}, "permittivity_at_633_nm": {"ε1": -7.3, "ε2": 12}, "dip_in_reflectance": {"wavelength_nm": 530, "reflectance_percent": 53}, "interband_ε2": {"0.5 eV": 87, "0.75 eV": 71, "1 eV": 34, "1.25 eV": 27, "1.5 eV": 14, "2 eV": 12, "3 eV": 8.5, "5 eV": 4.0}, "plasmonic_quality_−ε1/ε2_at_633_nm": 0.61, "colour_CIELAB": {"L*": 80, "a*": 6, "b*": -1, "C*": 6}, "sunlight_absorbed_by_an_opaque_piece_percent": 31, "daylight_through_a_10_nm_film_percent": 34, "absorption_of_a_small_sphere_in_water_um2_per_um3": {"400 to 700 nm": 22, "700 to 1350 nm": 4.7}, "mean_interband_ε2_from_800_to_2500_nm": 49}, "ground_state": {"method": "r²SCAN", "program": "dft", "energy_above_hull_meV_per_atom": 0, "magnetic_order": "none"}, "notes_on_the_results": {"notes": ["The mean ε₁ first rises through zero at 6.92 eV, but with an ε₂ of 2.2 that is too damped to count as a plasmon. With such a loss a zero counts only if its width is under a fifth of its energy, and this one's width is 1.99 eV. The lowest zero that is sharp, or has little loss, is the plasmon at 9.59 eV.", "Up to 8 eV, the mean ε₂ of the transitions between bands has local peaks of 128 at 0.6 eV and 4.2 at 5.4 eV. It is already over 1 at 0.3 eV, the lowest energy that is looked at, so no onset is given. A clear window, in which it stays under 1 just above the plasmon, is looked for only where the plasmon lies under 5 eV.", "Between 0.5 and 5 eV, a small sphere of it in water absorbs with its most prominent peak at 4.04 eV, where its cross-section for each volume is 124 μm² per μm³ and ε is −2.6 + 3.2i. The sphere's plasmon needs ε₁ near −3.5 and a small ε₂.", "The remaining notes are on the crystal's structure and ground state.", "Spin–orbit coupling takes the ground state's density of states at the Fermi level from 0.94 to 1.66 per eV per atom. So large a change may come from a sharp peak, and is then unreliable."]}, "run_times": {"this_property": ["r²SCAN single point with independent-particle optics (2 atoms, 1,372 k-points, 20 empty bands): 56 s on 4 vCPUs (Intel Xeon)."]}}